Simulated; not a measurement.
{"material": "Co(0001) on Al₂SiO₅(101) (andalusite structure)", "family": "metal films on oxides and halides", "design": {"metal": "Co(0001)", "substrate": "Al2SiO5(101)"}, "interface": "Co(0001) on Al₂SiO₅(101) (andalusite structure)", "metal_structure": "hcp", "model": "A clean film on a clean face, at 0 K. It is strained to a common cell with at least six of its atoms to a layer, and never to a smaller one or a multiple of that, even where the two lattices match, so it usually meets the face at many different sites. The work of adhesion is the work to part them, or twice the metal's surface energy if that is less. The contact angle follows from it by the Young–Dupré equation.", "method": "r²SCAN+rVV10 with PAW at 450 eV, in the DFT code. The learned potential PET-MAD searched for the face's reconstruction and the film's placing, and DFT relaxed the lowest that it found, with the ceramic's lower half held and the film's outer layers rigid. There is no dipole correction. Each material's crystal and surface energy, and an insulator's band edges, were calculated once beforehand, and aren't among this design's timed runs.", "check_against_measurements": {"summary": "The work of adhesion was compared with published wetting, mostly read at second hand (Harding 1970, Ogino 1973, Li 1992, Gladkikh 2015, and others). Nearly all is of liquid drops, whose works were divided by 0.78, the median ratio of the liquids' measured tensions to the calculated surface energies. On 46 pairs, changes were 0.73 J/m² off, against 0.84 for predicting none, but changes of substrate alone were no better than predicting none, and Fe, Co and Ni on silica came out about 1 J/m² too low. So the least change is supported only for a change of metal. A single contact angle, fitted to all pairs, does better, at 0.60. Pairs that reacted in the laboratory were left out, though some are allowed here, such as Ti on MgO. The angle was not scored, and the height and the barrier are unchecked. Three pairs that were found later, on Y₂O₃ and BaTiO₃, were missed by 0.4 to 0.6 J/m², and leave those figures nearly as they are. Only 16 of the listed crystals were compared, so the rest are unchecked, as are films of Sb, Bi and compounds.", "properties": {"work of adhesion": {"bar": "missed, with an error in a change of 0.73 J/m² where at most 0.45 was allowed, and 73% of signs right where 80% were needed", "least_change_taken_as_resolved": "0.8 J/m²"}}, "failed": {"a work of adhesion's change between two substrates": "an error in a change of 0.68 J/m², against a bar of 0.45 and 0.60 for predicting no change"}}, "known_limit": "The work to part is the strained film's, while the metal's surface energy is the unstrained one. The contact angle, the cap on the work of adhesion and any interface energy therefore mix the two, and may be biased where the strain changes the film's area by over 5%, as it does in this cell. The size of that bias wasn't calculated.", "warnings": ["To fit the cell, the film is strained by over 7% in one direction, far more than a thick film would hold. The work to part is that strained film's, while the metal's surface energy, which sets the contact angle and caps the work of adhesion, is the unstrained one.", "The pair was screened for reactions by a potential with no spin, which can miss this metal's."], "work_of_adhesion_J_per_m2": 0.98, "work_to_part_J_per_m2": 0.98, "work_to_part_before_sides_relax_J_per_m2": 2.07, "work_to_part_by_PET_MAD_J_per_m2": 0.85, "given_back_as_sides_relax_J_per_m2": {"film": 0.19, "ceramic": 0.9}, "contact_angle_degrees": 128, "metal_surface_energy_J_per_m2": 2.55, "ceramic_surface_energy_mean_of_both_faces_J_per_m2": 1.45, "first_layer_above_highest_ceramic_atom_angstrom": 1.62, "first_layer_to_nearest_ceramic_atom": {"Co–O": {"least_angstrom": 2.05, "mean_angstrom": 2.68, "film_atoms": 16, "film_atoms_near_the_least": 6, "near_means_within_angstrom": 0.35}, "Co–Si": {"least_angstrom": 3.03, "mean_angstrom": 3.78, "film_atoms": 16, "film_atoms_near_the_least": 7, "near_means_within_angstrom": 0.35}, "Co–Al": {"least_angstrom": 2.59, "mean_angstrom": 3.3, "film_atoms": 16, "film_atoms_near_the_least": 2, "near_means_within_angstrom": 0.35}}, "in_the_top_angstrom_of_a_cell_of_the_bare_face": "4 O, 2 Si and 2 Al", "area_angstrom2": 75.2, "film_principal_strains": [-0.0315, -0.0771], "angle_as_laid_between_film_shortest_in_plane_bond_and_face_shortest_repeat_degrees": 31.2, "k_mesh": [3, 3, 1], "electron_barrier_with_HSE06_edges_eV": 3.05, "ceramic_HSE06_gap_on_its_mesh_eV": 6.85, "barrier_range_over_the_middle_atoms_eV": 0.57, "barrier_definition": "The bulk's HSE06 conduction edge, lined up on the electrostatic potential at the slab's middle atoms, less the slab's r²SCAN+rVV10 Fermi level. The range is the span of those atoms' line-ups. That span is between single sites of a thin, relaxed slab, and isn't the mean's error. In 173 test designs the innermost atoms alone moved the mean by at most about 0.25 eV.", "bulk_HSE06_and_r2SCAN_edges_seconds_on_16_CPUs": 148, "crystals": ["Al₂SiO₅ is indexed in Pnnm, with a = 7.768 Å, b = 7.879 Å, c = 5.551 Å, as DFT relaxed it. It started from the Crystallography Open Database's entry 2101671, which PET-MAD relaxed first."], "structure_relaxed_by_PET_MAD": {"cell_angstrom": [[0.0, 7.879, 0.0], [-9.548, 0.0, 0.0], [0.0, 0.0, 27.308]], "elements": ["O", "O", "O", "O", "Si", "Si", "Al", "Al", "Al", "Al", "O", "O", "O", "O", "O", "O", "O", "O", "O", "O", "O", "O", "Al", "Al", "Al", "Al", "Si", "Si", "O", "O", "O", "O", "O", "O", "O", "O", "Si", "Si", "Al", "Al", "Al", "Al", "O", "O", "O", "O", "O", "O", "O", "O", "O", "O", "O", "O", "Al", "Al", "Al", "Al", "Si", "Si", "O", "O", "O", "O", "Co", "Co", "Co", "Co", "Co", "Co", "Co", "Co", "Co", "Co", "Co", "Co", "Co", "Co", "Co", "Co", "Co", "Co", "Co", "Co", "Co", "Co", "Co", "Co", "Co", "Co", "Co", "Co", "Co", "Co", "Co", "Co", "Co", "Co", "Co", "Co", "Co", "Co", "Co", "Co", "Co", "Co", "Co", "Co", "Co", "Co", "Co", "Co", "Co", "Co", "Co", "Co", "Co", "Co", "Co", "Co", "Co", "Co", "Co", "Co", "Co", "Co", "Co", "Co"], "positions_angstrom": [[-2.531, 2.836, 5.5], [-7.305, 1.103, 5.501], [-9.317, 2.972, 5.743], [-4.543, 0.967, 5.743], [-8.151, 2.102, 6.405], [-3.377, 1.837, 6.405], [-6.015, 0.348, 6.413], [-1.241, 3.59, 6.412], [-2.513, 6.768, 7.293], [-7.286, 5.05, 7.292], [-7.08, 3.266, 6.986], [-2.306, 0.673, 6.986], [-6.903, 6.795, 7.153], [-2.129, 5.022, 7.153], [-4.192, 6.745, 7.666], [-8.966, 5.073, 7.666], [-8.707, 1.139, 7.701], [-3.933, 2.8, 7.701], [-6.07, 1.129, 8.038], [-1.296, 2.809, 8.038], [-5.854, 4.717, 8.269], [-1.08, 7.101, 8.269], [-5.653, 2.854, 8.237], [-0.879, 1.085, 8.238], [-7.319, 0.048, 8.715], [-2.545, 3.891, 8.714], [-4.902, 5.906, 8.825], [-0.128, 5.912, 8.825], [-3.765, 5.032, 9.601], [-8.539, 6.787, 9.601], [-5.779, 6.835, 9.797], [-1.005, 4.984, 9.798], [-0.842, 1.057, 10.106], [-5.615, 2.886, 10.111], [-2.848, 2.817, 10.301], [-7.62, 1.122, 10.3], [-1.714, 1.976, 11.141], [-6.492, 1.966, 11.143], [-8.932, 7.911, 11.082], [-4.158, 3.907, 11.086], [-0.961, 5.002, 11.604], [-5.732, 6.82, 11.604], [-0.802, 3.146, 11.798], [-5.572, 0.799, 11.798], [-5.4, 5.036, 11.824], [-0.631, 6.784, 11.815], [-7.505, 6.871, 12.015], [-2.736, 4.946, 12.02], [-2.373, 1.063, 12.363], [-7.145, 2.877, 12.369], [-9.233, 1.071, 12.579], [-4.453, 2.872, 12.598], [-9.025, 4.71, 12.724], [-4.253, 7.112, 12.731], [-8.924, 2.816, 12.98], [-4.147, 1.124, 12.974], [-0.956, 7.861, 13.3], [-5.727, 3.968, 13.31], [-3.34, 5.867, 13.207], [-8.11, 5.951, 13.201], [-6.843, 5.304, 13.977], [-2.065, 6.52, 13.964], [-8.984, 6.901, 14.213], [-4.222, 4.935, 14.234], [-2.143, 13.898, 15.827], [-2.204, 9.912, 15.756], [-3.409, 7.958, 15.876], [-4.583, 13.827, 15.867], [-3.388, 11.864, 15.773], [-4.587, 9.87, 15.575], [-5.766, 7.93, 15.814], [-6.922, 13.766, 15.826], [-5.793, 11.764, 16.009], [-6.983, 9.882, 15.696], [-8.188, 7.925, 15.726], [-9.35, 13.837, 15.873], [-8.193, 11.804, 15.925], [-9.382, 9.934, 15.531], [-0.998, 8.008, 15.979], [-0.995, 11.852, 15.847], [-2.216, 7.32, 17.842], [-2.218, 11.255, 17.74], [-3.408, 9.292, 17.743], [-4.604, 7.318, 17.782], [-3.381, 13.226, 17.808], [-4.565, 11.249, 17.833], [-5.784, 9.299, 17.7], [-6.985, 7.324, 17.743], [-5.784, 13.228, 17.848], [-6.992, 11.236, 17.858], [-8.182, 9.283, 17.646], [-9.355, 7.325, 17.854], [-8.169, 13.225, 17.814], [-9.371, 11.244, 17.802], [-1.017, 9.311, 17.802], [-1.008, 13.222, 17.781], [-2.205, 13.852, 19.804], [-2.205, 9.912, 19.804], [-3.398, 7.942, 19.804], [-4.592, 13.852, 19.804], [-3.398, 11.882, 19.804], [-4.592, 9.912, 19.804], [-5.785, 7.942, 19.804], [-6.979, 13.852, 19.804], [-5.785, 11.882, 19.804], [-6.979, 9.912, 19.804], [-8.172, 7.942, 19.804], [-9.366, 13.852, 19.804], [-8.172, 11.882, 19.804], [-9.366, 9.912, 19.804], [-1.011, 7.942, 19.804], [-1.011, 11.882, 19.804], [-2.205, 7.286, 21.808], [-2.205, 11.226, 21.808], [-3.398, 9.256, 21.808], [-4.592, 7.286, 21.808], [-3.398, 13.195, 21.808], [-4.592, 11.226, 21.808], [-5.785, 9.256, 21.808], [-6.979, 7.286, 21.808], [-5.785, 13.195, 21.808], [-6.979, 11.226, 21.808], [-8.172, 9.256, 21.808], [-9.366, 7.286, 21.808], [-8.172, 13.195, 21.808], [-9.366, 11.226, 21.808], [-1.011, 9.256, 21.808], [-1.011, 13.195, 21.808]]}, "structure_relaxed_by_DFT": {"cell_angstrom": [[0.0, 7.879, 0.0], [-9.548, 0.0, 0.0], [0.0, 0.0, 27.308]], "elements": ["O", "O", "O", "O", "Si", "Si", "Al", "Al", "Al", "Al", "O", "O", "O", "O", "O", "O", "O", "O", "O", "O", "O", "O", "Al", "Al", "Al", "Al", "Si", "Si", "O", "O", "O", "O", "O", "O", "O", "O", "Si", "Si", "Al", "Al", "Al", "Al", "O", "O", "O", "O", "O", "O", "O", "O", "O", "O", "O", "O", "Al", "Al", "Al", "Al", "Si", "Si", "O", "O", "O", "O", "Co", "Co", "Co", "Co", "Co", "Co", "Co", "Co", "Co", "Co", "Co", "Co", "Co", "Co", "Co", "Co", "Co", "Co", "Co", "Co", "Co", "Co", "Co", "Co", "Co", "Co", "Co", "Co", "Co", "Co", "Co", "Co", "Co", "Co", "Co", "Co", "Co", "Co", "Co", "Co", "Co", "Co", "Co", "Co", "Co", "Co", "Co", "Co", "Co", "Co", "Co", "Co", "Co", "Co", "Co", "Co", "Co", "Co", "Co", "Co", "Co", "Co", "Co", "Co"], "positions_angstrom": [[-2.531, 2.836, 5.5], [-7.305, 1.103, 5.501], [-9.317, 2.972, 5.743], [-4.543, 0.967, 5.743], [-8.151, 2.102, 6.405], [-3.377, 1.837, 6.405], [-6.015, 0.348, 6.413], [-1.241, 3.59, 6.412], [-2.513, 6.768, 7.293], [-7.286, 5.05, 7.292], [-7.08, 3.266, 6.986], [-2.306, 0.673, 6.986], [-6.903, 6.795, 7.153], [-2.129, 5.022, 7.153], [-4.192, 6.745, 7.666], [-8.966, 5.073, 7.666], [-8.707, 1.139, 7.701], [-3.933, 2.8, 7.701], [-6.07, 1.129, 8.038], [-1.296, 2.809, 8.038], [-5.854, 4.717, 8.269], [-1.08, 7.101, 8.269], [-5.653, 2.854, 8.237], [-0.879, 1.085, 8.238], [-7.319, 0.048, 8.715], [-2.545, 3.891, 8.714], [-4.902, 5.906, 8.825], [-0.128, 5.912, 8.825], [-3.765, 5.032, 9.601], [-8.539, 6.787, 9.601], [-5.779, 6.835, 9.797], [-1.005, 4.984, 9.798], [-0.846, 1.041, 10.085], [-5.614, 2.885, 10.081], [-2.855, 2.823, 10.285], [-7.631, 1.108, 10.286], [-1.725, 1.96, 11.11], [-6.487, 1.96, 11.104], [-8.918, 7.878, 11.093], [-4.144, 3.922, 11.089], [-0.966, 4.987, 11.605], [-5.743, 6.806, 11.608], [-0.798, 3.13, 11.745], [-5.57, 0.786, 11.743], [-5.401, 5.034, 11.803], [-0.64, 6.76, 11.798], [-7.508, 6.847, 12.054], [-2.723, 4.959, 12.065], [-2.388, 1.037, 12.312], [-7.154, 2.876, 12.303], [-9.251, 1.047, 12.572], [-4.458, 2.865, 12.558], [-9.041, 4.691, 12.72], [-4.282, 7.099, 12.736], [-8.914, 2.812, 12.881], [-4.158, 1.109, 12.904], [-0.964, 7.792, 13.258], [-5.697, 3.998, 13.29], [-3.353, 5.872, 13.256], [-8.112, 5.913, 13.244], [-6.87, 5.216, 14.014], [-2.144, 6.618, 14.053], [-9.039, 6.838, 14.233], [-4.229, 4.908, 14.246], [-2.062, 13.807, 16.061], [-2.106, 9.834, 15.672], [-3.322, 7.87, 15.884], [-4.528, 13.722, 16.066], [-3.352, 11.74, 15.876], [-4.542, 9.752, 15.407], [-5.722, 7.853, 15.932], [-6.865, 13.642, 16.004], [-5.741, 11.559, 16.253], [-6.882, 9.802, 15.233], [-8.05, 7.825, 15.729], [-9.273, 13.734, 16.074], [-8.091, 11.616, 16.137], [-9.296, 9.862, 15.303], [-0.876, 7.995, 16.214], [-0.911, 11.748, 16.049], [-2.137, 7.39, 18.089], [-2.125, 11.32, 17.997], [-3.32, 9.353, 17.741], [-4.528, 7.408, 18.066], [-3.314, 13.287, 18.022], [-4.462, 11.286, 18.141], [-5.719, 9.4, 17.686], [-6.91, 7.431, 18.005], [-5.712, 13.276, 18.06], [-6.914, 11.26, 18.216], [-8.117, 9.406, 17.434], [-9.223, 7.408, 18.084], [-8.063, 13.278, 18.04], [-9.286, 11.31, 18.136], [-0.919, 9.391, 18.056], [-0.914, 13.307, 18.095], [-2.117, 13.817, 20.152], [-2.117, 9.877, 20.152], [-3.31, 7.908, 20.152], [-4.504, 13.817, 20.152], [-3.31, 11.847, 20.152], [-4.504, 9.877, 20.152], [-5.697, 7.908, 20.152], [-6.891, 13.817, 20.152], [-5.697, 11.847, 20.152], [-6.891, 9.877, 20.152], [-8.084, 7.908, 20.152], [-9.278, 13.817, 20.152], [-8.084, 11.847, 20.152], [-9.278, 9.877, 20.152], [-0.924, 7.908, 20.152], [-0.924, 11.847, 20.152], [-2.117, 7.251, 22.156], [-2.117, 11.191, 22.156], [-3.31, 9.221, 22.156], [-4.504, 7.251, 22.156], [-3.31, 13.16, 22.156], [-4.504, 11.191, 22.156], [-5.697, 9.221, 22.156], [-6.891, 7.251, 22.156], [-5.697, 13.16, 22.156], [-6.891, 11.191, 22.156], [-8.084, 9.221, 22.156], [-9.278, 7.251, 22.156], [-8.084, 13.16, 22.156], [-9.278, 11.191, 22.156], [-0.924, 9.221, 22.156], [-0.924, 13.16, 22.156]]}, "notes_on_the_results": {"warnings": ["Relaxed from where they part, the two sides would give 1.05 J/m². The work to part is less, since a side lies lower when it's relaxed as it was first made."]}, "run_times": ["search of a film's placings with PET-MAD (128 atoms): 258 s on 16 vCPUs (AMD EPYC).", "r²SCAN+rVV10 relaxation of a slab (128 atoms): 910 s on 60 vCPUs (AMD EPYC).", "r²SCAN+rVV10 relaxation of a slab, 4 runs (64 atoms): 147 to 1,426 s each on 16 vCPUs (AMD EPYC, Intel Xeon).", "r²SCAN+rVV10 levels of a slab (128 atoms): 99 s on 60 vCPUs (AMD EPYC)."]}